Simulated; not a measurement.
{"formula": "KHg(SO4)2", "space_group": "P-3", "property": "relaxed structure and formation energy", "method": {"name": "r²SCAN", "program": "dft", "known_error": "On oxides and halides in our tests, it missed measured formation enthalpies by 0.07 eV per atom and volumes by 1% on average. Its competing phases and elements may have used any of our builds. Put on one zero, their energies agreed within 0.13 meV per atom in nine of ten, but about one magnetic run in fifty ended in another state."}, "notes": ["The values with spin–orbit coupling rest on a further run, with no atom moved and the spins started along c. All the others leave it out.", "The hull is built from a list of measured and predicted phases of these elements, in the same method. Most of those were relaxed by a learned potential and then loosely by DFT, which in a few left the potential's cell as it was.", "The states at the Fermi level are averaged over about 0.1 eV.", "A label such as O1 counts that element's sites, in the structure's order.", "Our list of phases has no other structure of this formula, so none was compared.", "Without a U, r²SCAN can turn an insulating oxide or halide with moments into a metal.", "r²SCAN can give a metal moments that are too large, or that the real one lacks, and can choose the wrong order."], "caution": "Some of these results are doubtful; see the notes after them.", "values": {"formation_energy_eV_per_atom": -1.307, "energy_above_hull_meV_per_atom": 90, "cohesive_energy_eV_per_atom": 3.8, "band_gap_eV": 0.0, "states_at_fermi_level_per_eV_per_atom": 0.46, "unenhanced_sommerfeld_coefficient_mJ_per_K2_per_mol_of_atoms": 1.09, "density_g_per_cm3": 4.1, "volume_Å3_per_atom": 14.57, "magnetic_order": "ferromagnetic", "kind_of_order_is_decided_in_this_method": false, "net_moment_μB_per_formula_unit": 1.0, "formation_energy_with_spin_orbit_eV_per_atom": -1.305, "band_gap_with_spin_orbit_eV": 0.0, "states_at_fermi_level_with_spin_orbit_per_eV_per_atom": 0.46, "dimensions_of_bonding": 3, "is_polar": false, "nearest_neighbours_Å": {"S–O": 1.46, "Hg–O": 2.3, "K–O": 2.93}, "neighbours": {"K": "12 O (6 at 2.93 and 6 at 3.25 Å)", "Hg": "6 O at 2.30 Å [HgO₆ octahedron, angles 84 to 96°]", "S": "4 O (1 at 1.46 and 3 at 1.49 Å)", "O1": "1 S at 1.46 Å and 3 K at 2.93 Å", "O2": "1 S at 1.49 Å, 1 Hg at 2.30 Å (S–O–Hg 130°) and 1 K at 3.25 Å"}, "shortest_distances_of_other_pairs_Å": {"K–S": 3.6}, "lowest_mixture_of_other_formulas": [{"formula": "HgSO4", "space_group": "Pmn2_1", "share_of_atoms": 0.5, "formation_energy_eV_per_atom": -1.135, "structure_is_from": "the Materials Project"}, {"formula": "K2S2O7", "space_group": "C2/c", "share_of_atoms": 0.458, "formation_energy_eV_per_atom": -1.808, "structure_is_from": "the Materials Project"}, {"formula": "O2", "space_group": "C2/m", "share_of_atoms": 0.042, "formation_energy_eV_per_atom": -0.028, "structure_is_from": "the Materials Project"}], "energy_above_that_mixture_meV_per_atom": 90}, "structure": {"cell": {"a": 4.911, "c": 8.371}, "sites": [["K", "1a", 0, 0, 0], ["Hg", "1b", 0, 0, 0.5], ["S", "2d", "1/3", "2/3", 0.2646], ["O", "2d", "1/3", "2/3", 0.0905], ["O", "6g", 0.0475, 0.3819, 0.3251]], "relaxed_in": "r²SCAN", "before_relaxation": {"source": "a calculated one from the Alexandria database", "space_group": "P-3", "cell": {"a": 5.044, "c": 8.582}, "sites": [["K", "1a", 0, 0, 0], ["Hg", "1b", 0, 0, 0.5], ["S", "2d", "1/3", "2/3", 0.2659], ["O", "2d", "1/3", "2/3", 0.0941], ["O", "6g", 0.0586, 0.3803, 0.3229]]}}, "notes_on_the_results": {"notes": ["DFT reaches this structure both by itself and after a learned potential has taken the relaxation's first steps. No distortion of lower symmetry was looked for, except any that an order of spins or orbitals brings, so the crystal may be unstable against one.", "Through its 6 O, Hg shares corners with 6 S. Through its 4 O, S shares corners with 3 Hg. That count leaves out K.", "The formation energy is relative to bcc K, solid Hg, orthorhombic S₈ and O₂ molecules.", "The magnetic order is undecided, since a rougher run with opposed spins, which are slight within the atomic spheres, ended near or below parallel spins and wasn't followed up.", "Its Fermi level lies about 0.2 eV below a gap of about 3.5 eV, with 1 hole between them for every 12 atoms."]}, "run_times": {"relaxation_and_ground_state": ["The learned potential PET-MAD, first guess at the structure, which DFT may not use (12 atoms): 18 s on 4 vCPUs (AMD EPYC).", "r²SCAN single point, 6 runs (12 atoms): from 9 s (75 k-points, spin-polarised) to 22 s (150 k-points, spin-polarised, light settings) on 4 vCPUs (Intel Xeon), summing to 80 s.", "r²SCAN single point, 5 runs: from 5 s (12 atoms, 600 k-points) to 17 s (24 atoms, 72 k-points, spin-polarised, light settings) on 16 vCPUs, summing to 44 s.", "r²SCAN relaxation, 2 runs (12 atoms, spin-polarised): 7 s (81 k-points, 6 steps) and 17 s (288 k-points, 8 steps) on 16 vCPUs (Intel Xeon).", "r²SCAN single point with band energies, 2 runs (12 atoms, 600 k-points, spin-polarised): 16 s (bands at 234 k-points) and 20 s (bands at 53 k-points) on 16 vCPUs (Intel Xeon).", "r²SCAN single point with density of states (12 atoms, 144 k-points, 1,152-point k-mesh for the density of states, spin-polarised): 28 s on 16 vCPUs (Intel Xeon).", "r²SCAN+SOC single point with density of states (12 atoms, 144 k-points, 1,152-point k-mesh for the density of states): 20 s on 16 vCPUs (AMD EPYC).", "Together these used 47 vCPU-minutes."]}}